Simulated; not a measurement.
{"material": "amorphous B₅₇N₃₁H₁₂ at 2.640 g/cm³", "nominal_atomic_percent": {"B": 57.0, "H": 12.0, "N": 31.0}, "how_its_cells_were_made": "Learned potentials (NEPs) cooled 6 melts of about 108 atoms (starting temperature 3800 to 4000 K) at 8.8 to 34 K/ps, at the stated density. Of several coolings of each, the amorphous one of lowest energy was annealed by the learned potential PET-MAD. The amorphous ones were 4 from NEP89. VASP, in r²SCAN+rVV10 without spin, then relaxed each glass's atoms at 0 K. Springs hindered gas molecules from forming while it was hot. The density is an input. So fast a quench leaves far more dangling bonds than a real film has, and the composition may really crystallise or unmix.", "cell": "Number 2 of 4. One cell's values scatter about the glass's.", "atoms_in_the_cell": {"B": 63, "H": 13, "N": 34}, "structure": {"method": "A learned potential's quench, last relaxed in r²SCAN+rVV10 by our DFT code.", "cubic_cell_side_angstrom": 9.029, "positions_angstrom": {"B": [[8.81, 6.46, 0.65], [1.02, 2.89, 5.81], [1.98, 0.15, 4.17], [5.3, 2.44, 3.12], [4.68, 3.54, 8.8], [8.47, 3.6, 5.3], [1.21, 2.76, 7.56], [0.96, 6.85, 4.78], [7.68, 6.02, 5.46], [8.21, 3.66, 3.57], [2.43, 8.9, 1.27], [2.5, 3.57, 4.95], [1.47, 7.04, 2.65], [5.92, 3.03, 0.93], [0.66, 3.35, 4.17], [5.43, 0.62, 1.19], [1.97, 1.61, 4.98], [5.54, 4.34, 7.51], [4.17, 4.89, 0.55], [4.28, 7.18, 1.95], [1.35, 1.33, 6.47], [7.29, 4.12, 7.83], [8.55, 8.84, 4.12], [6.9, 4.31, 2.82], [6.26, 2.92, 8.31], [7.08, 5.87, 7.92], [8.91, 3.9, 7.97], [3.75, 2.05, 0.02], [2.05, 1.93, 8.96], [8.32, 4.62, 6.65], [2.76, 2.21, 1.53], [3.89, 0.42, 3.09], [2.24, 6.52, 0.19], [2.16, 4.67, 3.66], [2.47, 4.15, 2.02], [6.5, 5.71, 1.21], [8.56, 1.97, 1.18], [2.77, 6.64, 6.71], [3.4, 6.88, 4.29], [5.16, 6.21, 6.09], [3.14, 1.43, 6.35], [5.9, 6.4, 3.67], [6.74, 9.01, 5.89], [0.16, 0.52, 0.29], [7.9, 0.35, 1.63], [7.63, 3.31, 0.34], [4.38, 8.82, 5.26], [0.01, 0.36, 6.68], [0.92, 3.99, 2.68], [3.49, 2.17, 4.79], [6.16, 8.67, 3.43], [8.26, 6.24, 3.06], [7.19, 0.08, 8.28], [1.17, 2.91, 1.44], [2.31, 3.87, 6.67], [3.77, 3.15, 6.09], [0.44, 6.62, 7.28], [3.06, 2.63, 7.65], [0.38, 2.82, 0.01], [4.91, 0.15, 7.78], [4.65, 6.7, 8.44], [0.09, 2.6, 2.71], [5.69, 4.32, 4.87]], "H": [[6.37, 7.47, 3.84], [8.87, 8.55, 1.16], [3.18, 8.51, 6.94], [1.8, 8.91, 8.3], [4.17, 5.42, 3.1], [6.22, 1.99, 7.62], [3.42, 3.18, 2.11], [2.24, 4.46, 0.0], [5.06, 7.83, 8.49], [2.17, 4.96, 7.04], [5.77, 2.83, 6.16], [7.72, 2.65, 5.44], [6.7, 7.98, 0.73]], "N": [[2.05, 6.23, 3.85], [4.49, 0.75, 9.03], [6.77, 9.02, 0.68], [6.87, 5.89, 2.7], [4.36, 1.67, 3.8], [5.2, 3.68, 6.12], [3.34, 8.48, 4.26], [5.74, 8.92, 4.88], [6.17, 5.77, 5.07], [4.44, 6.41, 3.27], [0.22, 6.44, 2.05], [6.79, 4.17, 1.33], [2.75, 0.84, 2.22], [4.99, 8.63, 2.34], [5.7, 3.77, 3.6], [3.18, 6.74, 8.09], [5.55, 5.96, 7.46], [3.83, 6.51, 5.7], [8.07, 6.29, 6.84], [0.91, 8.29, 3.82], [7.57, 9.01, 3.06], [8.16, 0.04, 5.55], [6.26, 9.02, 7.25], [7.42, 6.38, 0.26], [8.59, 6.38, 4.44], [0.82, 6.56, 8.69], [2.61, 7.44, 1.53], [8.54, 0.2, 8.03], [5.71, 1.96, 1.86], [1.39, 6.9, 6.24], [4.92, 6.14, 0.9], [3.91, 0.13, 6.63], [1.68, 0.43, 0.12], [2.69, 4.99, 0.74]]}}, "density": {"method": "It's an input.", "g_per_cm3": 2.64}, "pressure": {"method": "The static pressure at that density, in r²SCAN+rVV10 by our DFT code.", "known_error": "It was within 1.5 GPa of VASP's in 19 films. It depends on the quench, and isn't a prediction of a deposited film's stress.", "gpa": 8.5}, "thermal_conductivity": {"method": "Calculated by the harmonic theory of Allen and Feldman, in r²SCAN+rVV10 without spin, by our plane-wave PAW DFT code. That relaxed the cell's atoms again at its volume, to 0.003 eV/Å, and found its force constants by perturbation theory, at 500 eV and the k-point (¼, ¼, ¼). They were interpolated to 4×4×4 wavevectors. The long-ranged forces of the Born charges are left out in this cell, and the levels there are smeared by 0.05 eV. A mode's diffusivity sums its couplings to the others by the heat flux, and we gave that sum's delta function a Gaussian's standard deviation of 2.4 meV, which is four spacings of the lower half of the modes. The modes have Bose–Einstein statistics, and the structure is frozen at every temperature. Anharmonicity, the long free paths of sound waves, any electrons' heat and a film's interfaces are left out.", "known_error": "It failed its check, and can read far too low. For 17 films of silicon nitride, silicon and carbon at room temperature, it gave a median 0.7 of the measured value, and 0.4 to 1.0 for eight in ten. It told them apart no better than one constant does. Hydrogenated silicon came out at a third of the measured value, and a bulk diamond-like carbon at under a tenth. Three carbon films read 0.8 to 1.5 at room temperature, and 0.4 to 0.9 at 100 K.", "cautions": ["Some of these results are doubtful; see the notes after them."], "at_300_k_w_per_m_k": 2.0, "along_x_y_and_z_at_300_k_w_per_m_k": [2.14, 1.15, 2.7], "by_temperature_w_per_m_k": {"100 K": 0.495, "150 K": 0.917, "200 K": 1.33, "250 K": 1.69, "300 K": 2.0, "400 K": 2.44, "500 K": 2.73, "600 K": 2.92}, "notes_on_the_results": {"cautions": ["In this cell, halving or doubling the Gaussian changes the value at 100 K by 24%.", "Its response to a field was very uneven, or off by over 10% by the program's estimate, so it was run again without the field."]}}, "notes_on_the_results": {"remarks": ["2 of the 6 melts ended with crystallites or stacked layers, and are left out."]}, "run_times": ["r²SCAN+rVV10 relaxation, perturbation theory with a field and Allen–Feldman sums in our DFT code (110 atoms): 457 s on 16 vCPUs (AMD EPYC).", "r²SCAN+rVV10 relaxation, perturbation theory and Allen–Feldman sums in our DFT code (110 atoms): 293 s on 16 vCPUs (AMD EPYC)."]}